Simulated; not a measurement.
{"formula": "Sr2Pd4In3", "space_group": "Cmce", "property": "orbital make-up of the electronic states", "method": {"name": "r²SCAN, with Löwdin's projections of the states", "program": "our DFT code", "known_error": "In our tests on 61 crystals, our DFT code and VASP agreed within 0.05 eV on a centre and 1 point on a share nine times in ten, but another choice of orbitals often changes a share by 10 to 60% of itself, and typically moves a centre by 0.1 eV, or by 0.3 for an early metal's d and 0.7 for a metal's p."}, "notes": ["Our DFT code projects the states on free atoms' orbitals, made orthogonal by Löwdin's method, and our own script averages over energy, so counts and shares are approximate.", "A shell's centre is the mean energy of the middle 80% of its filled states, over all its element's atoms, and its marks are the means around their 10% and 90% points. Its count includes its share of the bonds, so a formally empty shell has one too.", "Energies are from the Fermi level, and states are counted down to −12 eV, or −17 for In 5s and In 5p. A shell may have gaps between its marks, so its centre is a mean and needn't be a level. Weight in a distant band can pull a mark far out, and the centre too.", "Densities of states are of both spins, and are converged to about 5%, except beside narrow peaks and in dips. Those at the Fermi level are averaged over about 0.1 eV, so beside a steep edge they take in its tail.", "The rest of the states lies in shells that aren't named, such as most elements' outer s, or in no orbital, as between the atoms. Most metals' empty p shells aren't projected on, so their neighbours' counts and shares take in part of that weight.", "The empty d shell of Sr is projected on for the shares, and not for the counts.", "The d shell of Sr is wide enough to take in part of the neighbours' states, so its weight at the Fermi level can be too high.", "These states are calculated without spin–orbit coupling, which would split In 5p."], "structure": {"cell": {"a": 6.141, "b": 16.696, "c": 7.682}, "sites": [["Sr", "8f", 0, 0.1036, 0.4165], ["Pd", "8e", 0.25, 0.4303, 0.25], ["Pd", "8f", 0, 0.1721, 0.0168], ["In", "4a", 0, 0, 0], ["In", "8e", 0.25, 0.2661, 0.25]], "relaxed_in": "r²SCAN", "starting_structure": "a calculated one from the Alexandria database"}, "values": {"filled_shells": {"Pd 4d": {"electrons_per_atom": 9.5, "centre_eV": -3.0, "lower_mark_eV": -4.0, "upper_mark_eV": -2.1}, "In 5s": {"electrons_per_atom": 1.3, "centre_eV": -5.82, "lower_mark_eV": -7.7, "upper_mark_eV": -1.4}, "In 5p": {"electrons_per_atom": 2.3, "centre_eV": -2.61, "lower_mark_eV": -5.4, "upper_mark_eV": -0.4}}, "states_at_the_fermi_level_per_eV_per_atom": 0.43, "mean_states_per_eV_per_atom_in_ranges_from_the_fermi_level": {"−1.5 to 0 eV": 0.38, "−0.3 to 0 eV": 0.41, "0 to 0.3 eV": 0.47, "0 to 1.5 eV": 0.43}, "shares_at_the_fermi_level_percent": {"In 5p": 41, "Pd 4d": 22, "Sr 4d": 20, "In 5s": 5, "the rest": 12}, "states_at_the_fermi_level_per_eV_per_atom_of_its_element": {"Sr 4d": 0.38, "Pd 4d": 0.21, "In 5s": 0.068, "In 5p": 0.53}}, "ground_state": {"method": "r²SCAN", "program": "our DFT code", "energy_above_hull_meV_per_atom": 31, "magnetic_order": "none"}, "notes_on_the_results": {"notes": ["Within 1.5 eV of the Fermi level the density of states, per eV and atom and averaged over about 0.1 eV, is highest (0.48) at +0.20 eV. Within 1.5 eV of the Fermi level it is lowest (0.32) at −0.70 eV."]}, "run_times": {"this_property": ["Our DFT code, r²SCAN single point with density of states, 2 runs (18 atoms, 180 k-points, 1,296-point k-mesh for the density of states): 78 to 86 s each on 16 vCPUs (AMD EPYC).", "Of these, the runs added for the analysis of the shells (methods run: r²SCAN) used 23 vCPU-minutes.", "Of these, the runs added for the analysis of the Fermi level (methods run: r²SCAN) used 21 vCPU-minutes.", "A calculation may also rest on runs that weren't added for it."]}}